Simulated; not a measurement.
{"formula": "LiNbO3", "space_group": "R3c", "property": "point defect", "of": {"defect": "Al on Li's site"}, "method": {"name": "r²SCAN supercell at one k-point, searched from several starting structures in PBEsol, corrected for its size, and set against HSE06's band edges, with the energies of the states that are stable or nearly so from a larger supercell of 190 atoms", "program": "VASP 6.6.1, with our DFT code for the band edges and the permittivity, and pydefect 0.10.1 for the correction", "known_error": "This sort of defect wasn't checked systematically, but donors' levels deeper than 0.1 eV were 0.4 eV from measured ones on average, and anion vacancies' 0.6 eV; formation energies were 0.5 eV off for Schottky and Frenkel pairs, nearly all in halides, and a like calculation of neutral oxygen vacancies was 0.8 eV off; those tests had no larger supercell."}, "notes": ["Charges from +2 to 0 were calculated, in a supercell of 80 atoms whose images lie 10.3 Å apart. There, at one mean-value k-point, away from Γ, VASP relaxed twelve defect structures with PBEsol, and then, with r²SCAN, the best at each charge that the defect held. A relaxation stops, often at its first step in the second functional, once it is predicted to gain under 4 meV more in the first or 8 meV in the second, and that gain is counted. One that runs out of steps may have up to 50 meV left. The size correction (after Kumagai and Oba) uses a static permittivity of 24 to 39 by axis.", "Only the nearest neighbours are listed, so longer bonds may be left out. In such a compound of Nb, HSE06's gap may be too wide as well as too narrow, and the levels' depths err with it. The edges' error also passes into the formation energies of charged states, and of those with a shallow or localised carrier.", "The remaining notes are on the crystal's structure and ground state.", "In a wide-gap oxide of Ti, V, Nb, Ta, Mo or W, the gap in r²SCAN is typically 0 to 15% below the measured edge of absorption, by our tests."], "caution": "Some of these results are doubtful; see the notes after them.", "structure": {"cell": {"a": 5.137, "c": 13.885}, "sites": [["Li", "6a", 0, 0, 0], ["Nb", "6a", 0, 0, 0.2178], ["O", "18b", 0.0448, 0.3436, 0.2808]], "relaxed_in": "r²SCAN", "starting_structure": "a measured one from the Crystallography Open Database"}, "values": {"host_band_gap_eV": 5.03, "stable_charges": [2, 1, 0], "further_charges_may_be_stable": true, "transition_levels": [{"charges": "+2/+1", "above_valence_band_eV": 4.41, "below_conduction_band_eV": 0.62, "kind": "electron localised at the defect"}, {"charges": "+1/0", "above_valence_band_eV": null, "below_conduction_band_eV": null}], "formation_energy_with_fermi_level_at_valence_band_top_eV": {"+2": -7.63, "+1": -3.21, "0": null}, "formation_energy_with_fermi_level_in_mid_gap_eV": -2.59, "growth_for_these_energies": {"favours_the_defect": "most", "chemical_potentials_from_elements_at_0_K_eV": {"Al": -2.98, "Li": -1.97}, "in_equilibrium_with": ["solid AlNbO₄ from the Materials Project", "solid LiNbO₂ from the Materials Project"]}, "unpaired_electrons": {"+2": 0, "+1": 1}, "capture_of_a_carrier": {"charge_before": 1, "captures": "hole", "zero_phonon_line_eV": 4.41, "relaxation_energy_eV": 0.76, "mean_phonon_energy_meV": 88, "huang_rhys_factor": 8.6, "classical_barrier_to_nonradiative_capture_eV": 4.41, "emission_peak_if_radiative_eV": 3.65, "emission_width_at_300_K_eV": 0.63}}, "ground_state": {"method": "r²SCAN", "program": "our DFT code", "energy_above_hull_meV_per_atom": 0, "magnetic_order": "none"}, "notes_on_the_results": {"notes": ["Aligned by the mean electrostatic potential, HSE06's valence-band top lies 0.72 eV below r²SCAN's, and its conduction-band bottom 0.37 eV above r²SCAN's, whose gap is 3.94 eV with the supercell's settings. Unless it is said below, a deep level stays put while those edges move, so its depth changes by that edge's shift.", "With r²SCAN, VASP also relaxed the states that are stable or nearly so in a larger supercell, of 190 atoms whose images lie 13.7 Å apart, and corrected them likewise. That changed their energies by −0.07 eV at +2, +0.03 eV at +1, +0.10 eV at +1 with the electron trapped and +0.07 eV at +1 with the electron trapped in another way. The results include those changes, while the structures, the relaxation that follows a capture and any other state's energy are the first cell's. Counting from the valence-band top, the first cell alone gave (+2/+1) at 4.25 eV; (+1/0) not settled. A still larger cell might move (+2/+1) by up to as much again, either way.", "At the level (+2/+1) the electron is localised on a single Nb (one with 6 O neighbours). Its energy is taken from the orbital that it fills, in the distorted cell with that orbital empty, since r²SCAN would spread it out, and moves with the conduction-band bottom from r²SCAN to HSE06. The level (+1/0) isn't given: a further electron may well be held like the one before it, but this method can't show how deeply. It isn't known whether the defect can turn negative.", "At a charge of +2, it has 6 O at 1.89 to 1.97 Å, where Li had 6 O at 2.05 to 2.24 Å. At a charge of +1 the defect has the localised electron. 63% of its orbital is on one Nb, with 6% on another Nb nearby. The first Nb's 6 bonds to O, of 1.93 to 2.09 Å, lengthen by between 0.00 and 0.11 Å.", "At a charge of +1 the defect can capture a hole from the valence-band top, which frees 4.41 eV. The atoms then move, by 1.4 amu^½ Å in mass-weighted distance, and give 0.76 eV to phonons, so the emission peaks at 3.65 eV. Of that relaxation, 0.33 eV is the correction for the cell's size, mostly for the ions' polarisation beyond it. The motion and its forces are only those within the cell. By the forces that set off that motion, the phonons' mean energy is 88 meV, and so the Huang–Rhys factor is 8.6. That makes the band 0.61 eV wide at half its height in the cold, and 0.63 eV at 300 K. The two states' parabolas cross 4.4 eV up, which is the classical barrier to capture without light. Any error in HSE06's gap passes into these energies. Stiff modes rule the phonons' mean energy, so the Huang–Rhys factor is a lower bound. The hole is taken from its band's edge, though by this method it first traps itself in this crystal, by 0.73 eV, which would lower the zero-phonon line by as much. In our tests in GaN, this method's emission peaks were 0.15 to 0.9 eV too low.", "By this method an electron also traps itself in the perfect crystal, by 0.37 eV, so no more than the rest of its depth binds it to the defect.", "These numbers aren't settled, and are only for information. With the Fermi level at the valence-band top, the formation energy came out at 1.80 eV or less at a charge of 0. A bound isn't a run's energy, but that of the next charge with a weakly bound carrier added.", "O₂ is taken as no richer than at 1000 K and 1 bar, and all else is at 0 K. With the Fermi level less than 3.81 eV above the valence-band top its energy is below zero, so it would form until it had pushed the Fermi level back.", "The functionals r²SCAN, HSE06 and DD-RSH-CAM agree that this defect can turn positive (a donor level), and that it is stable at a charge of +2, +1 and 0. A level counts here however deep it is, and needn't dope the crystal. Further charges may be stable in each. The one level that can be compared is (+2/+1): r²SCAN, HSE06 and DD-RSH-CAM put it 88%, 86% and 80% of the way up their gaps, and differ by 8% of the gap. Levels that aren't settled in r²SCAN, HSE06 or DD-RSH-CAM are left out of this comparison, and the functionals may differ more on those. These results aren't independent: each hybrid starts from r²SCAN's structures and spins and tries no other charge, and r²SCAN takes HSE06's band edges.", "Across a series of dopants on Li's site in this crystal, r²SCAN, HSE06 and DD-RSH-CAM mostly agree on the trend of the levels that all three give as values. Among 10 dopants, 13 pairs of those levels have the same charges and lie at least 5% of the gap apart in some functional, and all three put 11 of these pairs in the same order. That leaves out any level that one of them doesn't settle, on which they may agree less. On whether a dopant can turn positive, negative, both or neither anywhere in the gap, they agree for 7 of the 7 whose stable charges all three give."]}, "run_times": {"this_property": ["Our DFT code, r²SCAN single point (10 atoms, 108 k-points): 6 s on 4 vCPUs (AMD EPYC).", "Our DFT code, HSE06 single point with band energies (10 atoms, 4×4×4 k-mesh, bands at 5 k-points): 23 s on 16 vCPUs (AMD EPYC).", "Our DFT code, r²SCAN single point with band energies (10 atoms, 6×6×6 k-mesh, bands at 4 k-points): 8 s on 4 vCPUs (AMD EPYC).", "Our DFT code, r²SCAN DFPT Γ-point phonons, permittivity and Born charges with their ground state (10 atoms, 108 k-points, further k-points of its own for the field's response): 26 s on 4 vCPUs (AMD EPYC 9R45).", "pydefect, finite-size charge corrections, 19 runs: 2 to 5 s each on 4 vCPUs, summing to 53 s.", "Its runs, timed or not, include those on the perfect crystal, and any on an element, but not those behind its hull of competing phases."]}}